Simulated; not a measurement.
{"film": "ZrAl3", "face": "D0₂₃-ZrAl₃(110)", "precursor": "Zr(CH3)2Cp2", "co_reactants": ["AlCl3", "H2"], "abbreviations": {"CpH": "cyclopentadiene, C5H6", "Cp": "cyclopentadienyl, C5H5"}, "about": "A calculated cycle of thermal atomic layer deposition (ALD), in growth on one face of the film itself, so it says nothing of nucleation on another material. Its values are calculated, and use a measurement only where they say so. The precursor and the process may never have been tried, and volatility wasn't calculated. * marks an adsorbed species, (g) a gas and (s) a solid. Formulas show which atoms are joined, and no multiple bonds.", "caveat": "In rev-vdW-DF2's tests of this slab with Cl, CO and an adatom, a finer k-mesh than the energies' moved an energy of adsorption by up to 0.03 eV (1.9%), a wider cell (where the site was the same) by 0.01 eV (0.7%), and more held layers by 0.05 eV (3.6%), where the percentages are of those energies' mean size. The film is taken to be this form of the crystal, though it may grow in another, or be amorphous.", "series": ["Thermal ALD on D0₂₃-ZrAl₃(110) with AlCl3 and then H2, in which the metal's precursor changes", "Thermal ALD on D0₂₃-ZrAl₃(110) from Zr(CH3)2Cp2, in which the co-reactant changes", "Thermal ALD from Zr(CH3)2Cp2 and AlCl3 and then H2, in which the film or its face changes"], "conditions": "Zr(CH3)2Cp2 at 10 Pa for 2 s, then AlCl3 at 100 Pa for 10 s, then H2 at 100 Pa for 10 s, each followed by 5 s in vacuum. Single AlCl3 units are in equilibrium with larger molecules, which are taken to land as such units with no barrier.", "method": {"slab": "The slab was cut from the crystal at rev-vdW-DF2's lattice (a = 4.007, c = 17.296 Å), and is 8.6 Å thick, with its lowest 57% of atoms held and Al outermost. In rev-vdW-DF2 it had the lowest surface energy of 26 endings of 5 low-index faces that aren't polar, each in its smallest cell, at chemical potentials midway between those of the film's equilibria with its two neighbouring solids.", "dft": "Plane-wave PAW DFT in our DFT code. Each adsorbed fragment and each step was calculated alone on a slab about 11 to 14 Å wide. Learned potentials proposed poses and paths, and rev-vdW-DF2 gave the structures and the adsorbates' harmonic vibrations. r²SCAN+rVV10, optB88-vdW and RPBE are single points on those. optB88-vdW is close kin to rev-vdW-DF2, so their agreement shows little. RPBE has no dispersion, and can leave a molecule unbound on those structures, which acts as a false barrier to its landing, so its kinetics means little for bulky precursors.", "network": "The steps were listed by rule: the loss of each ligand, the scissions of small fragments, chosen transfers of H and of ligands, and the ways to volatile products. A step outside that list may be faster. A metal complex or silane that any of our cycles doses is taken only in the pose in which it lands, even where a step makes it on the face. Some have a form that is lower by 0.2 to about 2 eV, so such a step can be far too slow. A larger ligand breaks down only by the one or two routes that a rough search with the learned potential PET-MAD found easiest, and takes H in one order. That choice matters: for one Ru precursor, adding other cycles' carbon fragments cut the growth 7 to 600 times, and the precursor's own deposition thousands of times. The co-reactant by itself runs on all this cycle's steps, which depend on the precursor's ligands, so its own deposit, and whether growth counts as self-limited, can differ greatly between cycles on one face.", "rates": "Harmonic transition-state theory, on the adsorbates' own modes less a saddle's lowest, with those under 50 cm⁻¹ raised to that, and ideal gases with their full entropy. There's no tunnelling, and equivalent paths count once. Diffusion and a molecule's landing in its adsorbed state are assumed to have no barrier. An atom joins or leaves a solid, with no barrier, as a bare adatom. On a flat face a lone one usually lies well above the solid, so the last ligand may leave more easily at a real step or island. A metal atom can also do so with one of the face's O, as at a kink, and in a further run with one halogen. Either can give etching, which may or may not be real. Where DFT's layers of a compound film's own elements, or of Al or Zn, gather into islands, atoms also pass straight between those and the solids, which can speed etching as well as growth, though a step's values are a lone adatom's. Other atoms first have to leave theirs.", "simulation": "Our own mean-field rate equations, with 15 sites a nm² and nothing fitted to measurements, ran from the clean face for up to 100 cycles. Residues can go on building up for thousands, so even a growth that isn't marked as still changing may later fall, or stop. By-products never return, one with a metal, Si or B but no C or H leaves no faster than its vapour pressure in that functional allows (where it isn't also a reactant, and the calculated solids and 100 Pa of O2 can make it up; RPBE's is often many powers of ten above the others', and can give false etching), and the face keeps its structure. In a cycle, residues stay on top and block the face, and a solid that their chemical potentials favour is only noted. The precursor was also run by itself, on the steps that all its cycles on this face share, and once more with its metal's carbides, nitrides, oxides and phosphides free to grow and one atomic layer of the film within reach. Any carbon of its own can also become graphite, with no barrier, in a third such run, and in no other. In those three its own O, and its N except on a nitride, are crowded as its other fragments are. No other solid has a surface of its own, so the model can miss the growth of an oxide that ends a real window. The cycles ended sooner only where they repeated exactly, or were very slow to integrate. Any others are marked as still changing if their deposit varied by over 5% plus 0.005 atoms a nm² in the last 30, unless they swing. A swing's mean can depend on the time steps. The metal and each calculated compound of the film's two elements can grow, with no barrier to nucleation or to mixing, though a bare metal atom reaches a compound only through its pure solid, and one atomic layer of the earlier film can react in each cycle, or in the whole of a reactant's run by itself. Many windows rest on that depth. Bare foreign adatoms that are under 1e-20 a site name no solid, unless the face also holds islands of them, or bare carbon chains.", "crowding": "A fragment's binding weakens as in DFT's layers of it, or of one with the same two or more atoms other than H, and steeply beyond the densest, which a small cell can make too sharp for a large ligand. Any other, and NH3, is raised by the layer's spreading pressure times its van der Waals footprint, and if it's volatile by at most its binding. Any attraction in DFT's layers is left out, unless single atoms gather into islands. A gas with a calculated vapour pressure counts as volatile above 1e-4 Pa, a sharp switch that can itself start or stop the growth. Only this cycle's own layers lend their curves, so another cycle on this face may crowd the same fragment differently. A molecule that may lie on top of the layer takes almost no room, so one that evaporates slowly can pile up past a layer. A metal complex's saddle is raised as its reactants are, and any other by the mean of its two sides. There are no hydrogen bonds between unlike species, so NH3 and H2O are hindered too much. In 5678 of our rev-vdW-DF2 calculations of a fragment or a saddle in a layer of another, made after this rule was chosen, the mean rise was 0.52 eV, and 0.80 eV by this rule, whose mean error was 0.50 eV (77% of the rises' mean size). 40% of those layers were of O, CO, Cl or F, and 75% on pure metals. A full layer can jam, since a step's products need their whole size in it, which can give a false lack of growth. Growth can be very sensitive to those sizes: making one residue 7% smaller cut one cycle's a hundredfold, and giving fragments that differ only in H their own sizes, in place of one, moved some onsets by over 200 K, in several functionals alike. The model also assumes that H crowds only H, that bare metal atoms crowd only each other, that a co-reactant's own O, N, halogen, Si, B, Al or Zn species crowd only each other (but for O beside a halide or oxide precursor), and that all the rest crowd each other. In DFT's layers those groups do crowd each other. The assumption stands in for a real layer's defects and for reactions on top of it, so the groups' amounts can add up to more than a real face holds. One further run has a single group. Where a layer was calculated in two cells, and its lone fragment binds more strongly in the wider one than in the narrower, that gain is left out, as is any smaller repulsion."}, "checks_against_measurements": ["This model missed our pass mark against published processes (70% of each outcome right, and temperatures within 50 K, better than guessing their median and 75% in order). So did an earlier version, whose cases guided its changes. It ran at its own doses, on flat faces, and is fitted to no case, but wasn't built blind to any. Growth counted, self-limited or not, at any temperature that the paper tried, unless one foreign solid stayed favoured. The figures are rev-vdW-DF2's. Its new cases are too few for a pass. Of 6 processes that grew the metal, it grew it in 3, but all of those are just old cases with one more dose. In 6 that grew an oxide or a nitride, it grew no metal, but nothing else either. For 7 precursors, its temperatures of decomposition were a mean 219 K from the published ones (42% of the absolute temperature; +162 K with its sign), or 120 K (23%; +40 K) if their carbon can become graphite, against 85 K for guessing their median. Many of the published ones are only upper bounds, and one is disputed. On the old cases, which are no test of the changes, it grew the metal in 19 of the 24 that did (RPBE in 4, and rev-vdW-DF2 in 2 if every adsorbate crowds every other), and wrongly in 3 of the 11 that didn't. It was off by 78 K (16%; +58 K) in 18 lowest reported temperatures of growth, against 47 K for guessing, and by 267 K (50%; +255 K) in 8 of decomposition, or 126 K (24%; +37 K) with graphite, against 86 K. Temperatures outside 50 to 650 °C count as those ends, and without graphite 9 of the 15 precursors didn't decompose below 650 °C. Most of the processes that grew the metal burn the ligands of Ru, Rh or Ir, and none confirms the model's growth from a chloride, or of a silicide or an aluminide.", "The model also missed our pass mark on published processes for Co, Cu, Ni, Pt, W and four nitrides, with no silicide or aluminide among them. They were listed beforehand, but the model was then changed after runs on closely related cycles, and a few weren't calculated. In rev-vdW-DF2 it grew the metal in 13 of 15 that did (7 if every adsorbate crowds every other, and 4 in RPBE), though two of those were only a Cu precursor's own decomposition. The count stayed at 13 until more of nitrogen's steps were added, which made it 14, but that came after these results had been seen, so the gain is no test. It grew the metal in just 2 of 12 more that had been set aside as poorer tests. It grew a conducting nitride in 2 of 10 that did, and only from 450 °C. Of 28 that gave an oxide, another nitride or nothing, it wrongly grew the conductor in 11 (4 with that crowding), and nothing in 14. With O₂ or O₃ as the only co-reactant, all 12 processes of Co, Cu, Ni and W really gave oxides, but it gave the metal in 7. It was off by a mean 122 K (23% of the absolute temperature; +89 K with its sign) in 11 lowest reported temperatures of growth, most of all on the nitrides, against 79 K for guessing their median. In 11 temperatures of decomposition, many only bounds and none on Cu or Ni, it was off by 264 K (51%; +264 K), or 135 K (26%; +84 K) with graphite, against 66 K. Those figures count as 650 °C the 2 that didn't grow below that, and the 7 that didn't decompose (1 with graphite).", "Against the tabulated enthalpies of 26 whole reactions of 12 precursors (halides, carbonyls and RuO₄), for each molecule of precursor, the mean absolute error was 1.57 eV (47% of the mean size) in rev-vdW-DF2, 1.59 (47%) in r²SCAN+rVV10, 1.94 (57%) in optB88-vdW and 1.76 (52%) in RPBE. Every one was too far uphill in every method, so the methods' spread doesn't show this error. VASP repeated three of them in all but RPBE, and was a further 0.05 to 0.36 eV uphill (2% to 13% of the error). In rev-vdW-DF2, 93 differences between them of over 0.3 eV (5.1 on average) were 15% off, and 95% had the right sign. So rev-vdW-DF2 missed our pass mark (0.5 eV and 15%). For 3 that burn two precursors' ligands, the mean absolute error was 5.53 eV (8.9% of the mean size) in rev-vdW-DF2, 4.46 (7.1%) in r²SCAN+rVV10, 5.67 (9.1%) in optB88-vdW and 4.88 (7.8%) in RPBE. So rev-vdW-DF2 missed our pass mark (the same).", "Against 15 barriers of small molecules on Ru, Rh, Ir and NiAl, derived from measurements (three are those of functionals that match molecular beams, one of them RPBE), the mean absolute error was 0.41 eV (46% of the mean size) in rev-vdW-DF2, 0.50 (55%) in r²SCAN+rVV10, 0.35 (39%) in optB88-vdW and 0.16 (18%) in RPBE. On average rev-vdW-DF2 put the 7 from the gas 0.56 eV (77%) too low, the 5 splittings on the surface 0.29 eV (31%) too low and the 3 recombinations 0.28 eV (22%) too high. In rev-vdW-DF2, 29 differences between them of over 0.2 eV (0.87 on average) were 58% off, and 86% had the right sign. So rev-vdW-DF2 missed our pass mark (0.2 eV and 25%, with differences under 50% off and 85% right in sign). RPBE met it. Trends between faces are barely tested. No measured case had a halogen, a precursor or a large ligand, or was on Mo or a silicide.", "Against 9 binding energies of H, O and small molecules on Ru, Rh and Ir, derived from measurements, the mean absolute error was 0.33 eV (29% of the mean size) in rev-vdW-DF2, 0.49 (43%) in r²SCAN+rVV10, 0.33 (29%) in optB88-vdW and 0.29 (25%) in RPBE. In rev-vdW-DF2, all of them were too strong. RPBE's error is mostly that of NH₃ and two alkanes, which it binds too weakly or not at all. In rev-vdW-DF2, 7 differences between them of over 0.2 eV (0.61 on average) were 25% off, and 100% had the right sign. So rev-vdW-DF2 missed our pass mark (0.2 eV and 25%, with differences under 50% off and 85% right in sign). Trends between faces are barely tested. No measured case had a halogen, a precursor or a large ligand, or was on Mo or a compound."], "this_network": {"fragments": 77, "steps": {"with a saddle": 107, "with no saddle on their lowest proposed path": 1, "with an estimated top": 4, "dropped, since a fragment of theirs falls apart by itself": 1}, "layers": 13}, "how_steps_are_given": "Each functional's list is the reaction energy and the barrier (electronic, in eV), and log10 of the rate constant per second at 200, 300 and 400 °C. All are for the bare face, and count from reactants that lie apart, so crowding changes them. A rate is the constant times each reactant's coverage, and a landing's is for one site at its dose's pressure. The bonds and the prefactor are rev-vdW-DF2's, and the prefactor goes with the electronic barrier at 300 °C. The lists of fastest steps rank only scissions, chosen transfers and desorption, and not additions or most other reverse steps, which may be faster.", "cycle": {"simulation": "rev-vdW-DF2's at 400 °C", "outcome": "etching, with solid C favoured; a dose converts or removes nearly all of the main solid within reach, so the amounts may depend on that assumed depth", "route": "A closed route for one unit of film, which doesn't run at any useful rate. It's pieced together from the commonest steps in any of that simulation's cycles, with a preference for taking up a co-reactant and for ordinary by-products.", "net": {"reaction": "Zr(CH3)2Cp2(g) + 5/2 [AlCl3]2(g) + 13/2 H2(g) → ZrAl3(s) + 2 Al(CH3)Cl2(g) + 2 CpH(g) + 11 HCl(g)", "electronic energy, and free energy at 200, 300 and 400 °C with each gas at 1 bar, in eV": {"rev-vdW-DF2": [14.23, 10.26, 9.43, 8.62], "r²SCAN+rVV10": [15.36, 11.39, 10.56, 9.75], "optB88-vdW": [15.35, 11.38, 10.56, 9.75], "RPBE": [12.38, 8.41, 7.58, 6.77]}, "agreement": "The functionals agree on the sign at 300 °C, where they differ by up to 2.98 eV, or 31% of its mean size."}, "doses": [{"dose": "Zr(CH3)2Cp2", "sum": "2 ZrAl3(s) + Zr(CH3)2Cp2(g) + 4 Cl* → 2 ZrAl2(s) + Zr(cyclo[CCHCHCHCH])* + 2 Al(CH3)Cl2(g) + CCHCHCC* + 2 H2(g)", "steps": [{"step": "Zr(CH3)2Cp2(g) → Zr(CH3)2Cp2*", "rev-vdW-DF2": [-0.76, 0.0, 3.7, 3.7, 3.6], "r²SCAN+rVV10": [-0.85, 0.0, 3.7, 3.7, 3.6], "optB88-vdW": [-0.83, 0.0, 3.7, 3.7, 3.6], "RPBE": [0.2, 0.2, -4.5, -3.9, -3.4]}, {"step": "Zr(CH3)2Cp2* → Zr(CH3)Cp2* + CH3*", "rev-vdW-DF2": [-0.8, 0.63, 7.1, 8.2, 9.0], "r²SCAN+rVV10": [-0.68, 0.6, 7.4, 8.5, 9.2], "optB88-vdW": [-0.77, 0.6, 7.4, 8.5, 9.2], "RPBE": [-0.49, 0.52, 8.3, 9.2, 9.8], "bonds_at_the_saddle": "Zr–C 3.63 Å", "log10_prefactor": 13.7}, {"step": "Zr(CH3)Cp2* → ZrCp2* + CH3*", "rev-vdW-DF2": [-0.02, 0.48, 7.8, 8.7, 9.3], "r²SCAN+rVV10": [-0.01, 0.54, 7.2, 8.2, 8.9], "optB88-vdW": [0.05, 0.45, 8.1, 9.0, 9.5], "RPBE": [0.08, 0.44, 8.3, 9.1, 9.6], "bonds_at_the_saddle": "Zr–C 3.12 Å", "log10_prefactor": 12.9}, {"step": "ZrCp2* → Zr(Cp)* + (Cp)*", "rev-vdW-DF2": [-0.43, 0.32, 9.6, 10.2, 10.7], "r²SCAN+rVV10": [-0.42, 0.37, 9.1, 9.8, 10.3], "optB88-vdW": [-0.47, 0.26, 10.3, 10.8, 11.1], "RPBE": [-0.78, 0.04, 12.6, 12.7, 12.7], "bonds_at_the_saddle": "Zr–C 4.22 Å", "log10_prefactor": 13.0}, {"step": "Zr(Cp)* → Zr(cyclo[CCHCHCHCH])* + H*", "rev-vdW-DF2": [0.56, 1.76, -4.6, -1.7, 0.4], "r²SCAN+rVV10": [0.59, 1.84, -5.6, -2.5, -0.3], "optB88-vdW": [0.58, 1.83, -5.4, -2.3, -0.1], "RPBE": [0.76, 1.98, -7.0, -3.6, -1.2], "bonds_at_the_saddle": "C–H 1.61 Å", "log10_prefactor": 13.8}, {"step": "(Cp)* → cyclo[CCHCHCHCH]* + H*", "rev-vdW-DF2": [0.28, 1.22, 1.5, 3.5, 4.9], "r²SCAN+rVV10": [0.3, 1.29, 0.8, 2.9, 4.4], "optB88-vdW": [0.25, 1.32, 0.5, 2.7, 4.2], "RPBE": [0.3, 1.41, -0.5, 1.8, 3.4], "bonds_at_the_saddle": "C–H 1.67 Å", "log10_prefactor": 14.2}, {"step": "cyclo[CCHCHCHCH]* → cyclo[CCCHCHCH]* + H*", "rev-vdW-DF2": [-0.02, 0.97, 3.9, 5.4, 6.5], "r²SCAN+rVV10": [-0.03, 0.94, 4.2, 5.6, 6.7], "optB88-vdW": [0.04, 1.06, 2.9, 4.6, 5.8], "RPBE": [0.32, 1.26, 0.8, 2.8, 4.3], "bonds_at_the_saddle": "C–H 1.59 Å", "log10_prefactor": 14.0}, {"step": "cyclo[CCCHCHCH]* → CCHCHCHC*", "rev-vdW-DF2": [0.64, 0.98, 3.2, 5.0, 6.3], "r²SCAN+rVV10": [0.59, 1.03, 2.6, 4.5, 5.9], "optB88-vdW": [0.51, 0.91, 3.9, 5.6, 6.8], "RPBE": [0.65, 0.95, 3.5, 5.3, 6.5], "bonds_at_the_saddle": "C–C 2.25 Å", "log10_prefactor": 13.6}, {"step": "CCHCHCHC* → CCHCHCC* + H*", "rev-vdW-DF2": [0.2, 1.01, 3.7, 5.4, 6.5], "r²SCAN+rVV10": [0.18, 1.13, 2.4, 4.3, 5.6], "optB88-vdW": [0.2, 1.05, 3.3, 5.0, 6.2], "RPBE": [0.32, 1.18, 1.9, 3.8, 5.2], "bonds_at_the_saddle": "C–H 1.52 Å", "log10_prefactor": 14.2}, {"step": "2 H* → H2*", "times": "2", "note": "Its top is the highest of several saddles.", "rev-vdW-DF2": [0.5, 1.0, 2.9, 4.7, 6.0], "r²SCAN+rVV10": [0.6, 1.1, 1.8, 3.8, 5.2], "optB88-vdW": [0.48, 1.07, 2.1, 4.1, 5.5], "RPBE": [0.38, 1.03, 2.6, 4.5, 5.8], "bonds_at_the_saddle": "H–H 1.08 Å", "log10_prefactor": 13.5}, {"step": "H2* → H2(g)", "times": "2", "rev-vdW-DF2": [0.06, 0.06, 11.4, 11.4, 11.3], "r²SCAN+rVV10": [0.05, 0.05, 11.5, 11.4, 11.4], "optB88-vdW": [0.07, 0.07, 11.3, 11.3, 11.2], "RPBE": [-0.01, 0.0, 12.1, 11.9, 11.8], "log10_prefactor": 11.9}, {"step": "ZrAl3(s) → ZrAl2(s) + Al*", "times": "2", "reaction_energy_eV": {"rev-vdW-DF2": 0.38, "r²SCAN+rVV10": 0.33, "optB88-vdW": 0.37, "RPBE": 0.32}}, {"step": "Al* + Cl* → AlCl*", "times": "2", "rev-vdW-DF2": [0.34, 0.62, 6.2, 7.3, 8.1], "r²SCAN+rVV10": [0.29, 0.7, 5.2, 6.5, 7.5], "optB88-vdW": [0.33, 0.59, 6.4, 7.5, 8.3], "RPBE": [0.24, 0.61, 6.2, 7.4, 8.2], "bonds_at_the_saddle": "Al–Cl 2.81 Å", "log10_prefactor": 12.7}, {"step": "AlCl* + CH3* → Al(CH3)Cl*", "times": "2", "rev-vdW-DF2": [-0.43, 0.0, 12.0, 12.0, 11.9], "r²SCAN+rVV10": [-0.41, 0.0, 11.9, 11.9, 11.9], "optB88-vdW": [-0.43, 0.0, 11.9, 11.9, 11.8], "RPBE": [-0.32, 0.09, 10.8, 11.0, 11.1], "bonds_at_the_saddle": "Al–C 2.50 Å", "log10_prefactor": 12.0}, {"step": "Al(CH3)Cl* + Cl* → Al(CH3)Cl2*", "times": "2", "rev-vdW-DF2": [0.0, 0.13, 11.2, 11.4, 11.6], "r²SCAN+rVV10": [-0.01, 0.15, 10.9, 11.2, 11.4], "optB88-vdW": [-0.04, 0.1, 11.5, 11.7, 11.8], "RPBE": [0.07, 0.18, 10.6, 10.9, 11.2], "bonds_at_the_saddle": "Al–Cl 3.16 Å", "log10_prefactor": 12.5}, {"step": "Al(CH3)Cl2* → Al(CH3)Cl2(g)", "times": "2", "rev-vdW-DF2": [1.93, 1.93, -2.8, 0.6, 3.0], "r²SCAN+rVV10": [2.04, 2.04, -4.0, -0.3, 2.2], "optB88-vdW": [1.92, 1.92, -2.6, 0.7, 3.1], "RPBE": [1.11, 1.11, 6.0, 7.8, 9.1], "log10_prefactor": 17.6}]}, {"dose": "AlCl3", "sum": "2 ZrAl2(s) + Zr(cyclo[CCHCHCHCH])* + 5/2 [AlCl3]2(g) + CCHCHCC* → 3 ZrAl3(s) + 2 cyclo[CCCHCHCH]* + 15 Cl*", "steps": [{"step": "Zr(cyclo[CCHCHCHCH])* → Zr* + cyclo[CCHCHCHCH]*", "rev-vdW-DF2": [1.69, 2.29, -10.9, -6.7, -3.7], "r²SCAN+rVV10": [1.77, 2.48, -12.9, -8.3, -5.1], "optB88-vdW": [1.63, 2.25, -10.5, -6.3, -3.4], "RPBE": [1.57, 2.3, -10.9, -6.7, -3.8], "bonds_at_the_saddle": "Zr–C 3.70 Å", "log10_prefactor": 13.5}, {"step": "[AlCl3]2(g) → 2 AlCl3*", "times": "5/2", "rev-vdW-DF2": [-3.17, 0.0, 4.6, 3.9, 2.5], "r²SCAN+rVV10": [-3.18, 0.0, 4.7, 4.5, 3.7], "optB88-vdW": [-3.1, 0.0, 4.7, 4.1, 2.8], "RPBE": [-1.85, 0.0, 2.6, 1.1, 0.0]}, {"step": "cyclo[CCHCHCHCH]* → cyclo[CCCHCHCH]* + H*", "values": "as above"}, {"step": "AlCl3* → AlCl2* + Cl*", "times": "5", "rev-vdW-DF2": [-0.02, 0.14, 11.3, 11.6, 11.8], "r²SCAN+rVV10": [0.03, 0.19, 10.8, 11.2, 11.4], "optB88-vdW": [0.02, 0.16, 11.1, 11.4, 11.6], "RPBE": [-0.08, 0.15, 11.2, 11.5, 11.7], "bonds_at_the_saddle": "Al–Cl 2.97 Å", "log10_prefactor": 12.8}, {"step": "CCHCHCC* + H* → CCHCHCHC*", "rev-vdW-DF2": [-0.2, 0.8, 4.2, 5.6, 6.7], "r²SCAN+rVV10": [-0.18, 0.96, 2.5, 4.3, 5.6], "optB88-vdW": [-0.2, 0.85, 3.7, 5.3, 6.4], "RPBE": [-0.32, 0.86, 3.6, 5.2, 6.3], "bonds_at_the_saddle": "C–H 1.52 Å", "log10_prefactor": 12.7}, {"step": "CCHCHCHC* → cyclo[CCCHCHCH]*", "rev-vdW-DF2": [-0.64, 0.34, 9.3, 10.0, 10.4], "r²SCAN+rVV10": [-0.59, 0.44, 8.2, 9.1, 9.6], "optB88-vdW": [-0.51, 0.4, 8.7, 9.4, 10.0], "RPBE": [-0.65, 0.3, 9.8, 10.3, 10.7], "bonds_at_the_saddle": "C–C 2.25 Å", "log10_prefactor": 13.0}, {"step": "AlCl2* → AlCl* + Cl*", "times": "5", "rev-vdW-DF2": [0.1, 0.26, 9.9, 10.4, 10.7], "r²SCAN+rVV10": [0.02, 0.29, 9.6, 10.2, 10.6], "optB88-vdW": [0.12, 0.26, 9.9, 10.4, 10.7], "RPBE": [0.02, 0.23, 10.2, 10.7, 11.0], "bonds_at_the_saddle": "Al–Cl 3.08 Å", "log10_prefactor": 12.7}, {"step": "AlCl* → Al* + Cl*", "times": "5", "rev-vdW-DF2": [-0.34, 0.27, 9.5, 10.0, 10.3], "r²SCAN+rVV10": [-0.29, 0.42, 7.9, 8.7, 9.2], "optB88-vdW": [-0.33, 0.27, 9.5, 10.0, 10.3], "RPBE": [-0.24, 0.37, 8.5, 9.1, 9.6], "bonds_at_the_saddle": "Al–Cl 2.81 Å", "log10_prefactor": 12.4}, {"step": "ZrAl2(s) + Al* → ZrAl3(s)", "times": "2", "reaction_energy_eV": {"rev-vdW-DF2": -0.38, "r²SCAN+rVV10": -0.33, "optB88-vdW": -0.37, "RPBE": -0.32}}, {"step": "Zr* → Zr(s)", "reaction_energy_eV": {"rev-vdW-DF2": -0.55, "r²SCAN+rVV10": -0.43, "optB88-vdW": -0.56, "RPBE": -0.34}}, {"step": "2/3 Zr(s) + Al* → 1/3 Zr2Al3(s)", "times": "3/2", "reaction_energy_eV": {"rev-vdW-DF2": -0.89, "r²SCAN+rVV10": -1.02, "optB88-vdW": -0.87, "RPBE": -0.86}}, {"step": "1/3 Zr2Al3(s) + Al* → 2/3 ZrAl3(s)", "times": "3/2", "reaction_energy_eV": {"rev-vdW-DF2": -0.47, "r²SCAN+rVV10": -0.51, "optB88-vdW": -0.44, "RPBE": -0.42}}]}, {"dose": "H2", "sum": "2 cyclo[CCCHCHCH]* + 17/2 H2(g) + 11 Cl* → 2 CpH(g) + 11 HCl(g)", "steps": [{"step": "H2(g) → H2*", "times": "17/2", "rev-vdW-DF2": [-0.06, 0.0, 5.8, 5.7, 5.7], "r²SCAN+rVV10": [-0.05, 0.0, 5.8, 5.7, 5.7], "optB88-vdW": [-0.07, 0.0, 5.8, 5.7, 5.7], "RPBE": [0.01, 0.01, 5.8, 5.7, 5.7]}, {"step": "H2* → 2 H*", "times": "17/2", "note": "Its top is the highest of several saddles.", "rev-vdW-DF2": [-0.5, 0.49, 5.4, 6.1, 6.6], "r²SCAN+rVV10": [-0.6, 0.51, 5.2, 6.0, 6.5], "optB88-vdW": [-0.48, 0.59, 4.4, 5.3, 5.9], "RPBE": [-0.38, 0.65, 3.7, 4.7, 5.4], "bonds_at_the_saddle": "H–H 1.08 Å", "log10_prefactor": 10.4}, {"step": "cyclo[CCCHCHCH]* + H* → cyclo[CCHCHCHCH]*", "times": "2", "rev-vdW-DF2": [0.02, 1.0, 2.6, 4.5, 5.8], "r²SCAN+rVV10": [0.03, 0.97, 2.9, 4.7, 6.0], "optB88-vdW": [-0.04, 1.03, 2.3, 4.2, 5.6], "RPBE": [-0.32, 0.94, 3.1, 4.9, 6.2], "bonds_at_the_saddle": "C–H 1.59 Å", "log10_prefactor": 13.2}, {"step": "cyclo[CCHCHCHCH]* + H* → (Cp)*", "times": "2", "rev-vdW-DF2": [-0.28, 0.95, 3.2, 4.9, 6.1], "r²SCAN+rVV10": [-0.3, 0.99, 2.8, 4.5, 5.8], "optB88-vdW": [-0.25, 1.07, 1.9, 3.8, 5.2], "RPBE": [-0.3, 1.12, 1.4, 3.4, 4.9], "bonds_at_the_saddle": "C–H 1.67 Å", "log10_prefactor": 13.2}, {"step": "(Cp)* + H* → CpH*", "times": "2", "rev-vdW-DF2": [0.21, 1.08, 1.1, 3.0, 4.4], "r²SCAN+rVV10": [0.28, 1.16, 0.2, 2.3, 3.8], "optB88-vdW": [0.19, 1.13, 0.6, 2.7, 4.1], "RPBE": [0.18, 1.18, 0.1, 2.2, 3.7], "bonds_at_the_saddle": "C–H 1.43 Å", "log10_prefactor": 12.6}, {"step": "CpH* → CpH(g)", "times": "2", "rev-vdW-DF2": [1.19, 1.19, 5.3, 7.4, 8.8], "r²SCAN+rVV10": [1.22, 1.22, 5.1, 7.2, 8.6], "optB88-vdW": [1.25, 1.25, 4.8, 6.9, 8.4], "RPBE": [0.38, 0.38, 13.0, 13.1, 13.1], "log10_prefactor": 17.9}, {"step": "Cl* + H* → HCl*", "times": "11", "rev-vdW-DF2": [1.85, 1.92, -6.4, -2.9, -0.5], "r²SCAN+rVV10": [1.98, 2.08, -8.1, -4.3, -1.7], "optB88-vdW": [1.88, 1.98, -7.1, -3.5, -0.9], "RPBE": [1.66, 1.87, -6.0, -2.6, -0.2], "bonds_at_the_saddle": "Cl–H 1.48 Å", "log10_prefactor": 13.9}, {"step": "HCl* → HCl(g)", "times": "11", "rev-vdW-DF2": [0.26, 0.26, 11.2, 11.6, 11.8], "r²SCAN+rVV10": [0.25, 0.25, 11.3, 11.7, 11.9], "optB88-vdW": [0.29, 0.29, 11.0, 11.4, 11.6], "RPBE": [0.04, 0.04, 13.0, 13.1, 13.1], "log10_prefactor": 13.9}]}]}, "competing_reactions": {"fastest_steps_of_each_reactant_and_ligand": {"Zr(CH3)2Cp2*": [{"step": "Zr(CH3)2Cp2* → Zr(CH3)2Cp2(g)", "rev-vdW-DF2": [0.76, 0.76, 11.0, 12.2, 13.0], "r²SCAN+rVV10": [0.85, 0.85, 9.9, 11.3, 12.3], "optB88-vdW": [0.83, 0.83, 10.2, 11.5, 12.4], "RPBE": [-0.2, 0.0, 13.0, 13.1, 13.1], "log10_prefactor": 18.8}, {"step": "Zr(CH3)2Cp2* → Zr(CH3)Cp2* + CH3*", "values": "as above"}, {"step": "Zr(CH3)2Cp2* → Zr(cyclo[CCHCHCHCH])(CH3)2(Cp)* + H*", "rev-vdW-DF2": [-0.36, 0.75, 6.2, 7.3, 8.1], "r²SCAN+rVV10": [-0.34, 0.85, 5.2, 6.5, 7.4], "optB88-vdW": [-0.39, 0.8, 5.7, 6.9, 7.7], "RPBE": [-0.06, 1.13, 2.2, 4.0, 5.3], "bonds_at_the_saddle": "C–H 1.42 Å", "log10_prefactor": 13.9}], "AlCl3*": [{"step": "AlCl3* → AlCl2* + Cl*", "values": "as above"}, {"step": "AlCl3* → AlCl3(g)", "rev-vdW-DF2": [2.21, 2.21, -6.4, -2.5, 0.3], "r²SCAN+rVV10": [2.31, 2.31, -7.4, -3.3, -0.4], "optB88-vdW": [2.2, 2.2, -6.2, -2.3, 0.4], "RPBE": [1.38, 1.38, 2.5, 4.9, 6.5], "log10_prefactor": 17.0}], "H2*": [{"step": "H2* → H2(g)", "values": "as above"}, {"step": "H2* → 2 H*", "values": "as above"}], "CH3*": [{"step": "CH3* → CH2* + H*", "rev-vdW-DF2": [-0.19, 1.27, -0.1, 2.0, 3.5], "r²SCAN+rVV10": [-0.21, 1.28, -0.2, 1.9, 3.4], "optB88-vdW": [-0.19, 1.35, -0.9, 1.3, 2.9], "RPBE": [-0.04, 1.44, -1.8, 0.6, 2.3], "bonds_at_the_saddle": "C–H 1.62 Å", "log10_prefactor": 13.2}, {"step": "CH3* → CH3(g)", "rev-vdW-DF2": [2.19, 2.19, -6.6, -2.8, -0.2], "r²SCAN+rVV10": [2.03, 2.03, -5.0, -1.5, 1.0], "optB88-vdW": [2.19, 2.19, -6.7, -2.8, -0.2], "RPBE": [1.84, 1.84, -3.0, 0.2, 2.4], "log10_prefactor": 16.4}], "(Cp)*": [{"step": "(Cp)* → cyclo[CCHCHCHCH]* + H*", "values": "as above"}]}, "the_precursor_alone": {"about": "One dose and purge of the precursor on the clean face at 400 °C, in rev-vdW-DF2's simulation.", "gases_given_off_less_taken_up_per_nm2": {"H2(g)": 3.7, "Zr(CH3)2Cp2(g)": -0.82}, "left_on_each_nm2": {"C*": 0.93, "Zr(cyclo[CCHCHCHCH])*": 0.5, "C2*": 0.43, "cyclo[CCCHCHCH]*": 0.4, "CCHCHCC*": 0.37, "Zr(Cp)*": 0.32}, "one_of_its_routes": "Zr(CH3)2Cp2(g) → Zr(Cp)* + cyclo[CCCHCHCH]* + 4 H2(g) + 2 C*", "steps": [{"step": "Zr(CH3)2Cp2(g) → Zr(CH3)2Cp2*", "values": "as above"}, {"step": "Zr(CH3)2Cp2* → Zr(CH3)Cp2* + CH3*", "values": "as above"}, {"step": "Zr(CH3)Cp2* → ZrCp2* + CH3*", "values": "as above"}, {"step": "ZrCp2* → Zr(Cp)* + (Cp)*", "values": "as above"}, {"step": "(Cp)* → cyclo[CCHCHCHCH]* + H*", "values": "as above"}, {"step": "cyclo[CCHCHCHCH]* → cyclo[CCCHCHCH]* + H*", "values": "as above"}, {"step": "CH3* → CH2* + H*", "times": "2", "values": "as above"}, {"step": "CH2* → CH* + H*", "times": "2", "rev-vdW-DF2": [0.4, 1.18, 2.0, 3.9, 5.3], "r²SCAN+rVV10": [0.32, 1.28, 0.9, 3.1, 4.6], "optB88-vdW": [0.4, 1.22, 1.6, 3.6, 5.0], "RPBE": [0.58, 1.36, 0.1, 2.4, 4.0], "bonds_at_the_saddle": "C–H 1.75 Å", "log10_prefactor": 14.3}, {"step": "CH* → C* + H*", "times": "2", "rev-vdW-DF2": [0.66, 1.62, -3.1, -0.2, 1.7], "r²SCAN+rVV10": [0.78, 1.88, -5.8, -2.5, -0.2], "optB88-vdW": [0.62, 1.62, -3.0, -0.2, 1.8], "RPBE": [0.76, 1.75, -4.4, -1.4, 0.8], "bonds_at_the_saddle": "C–H 1.59 Å", "log10_prefactor": 14.0}, {"step": "2 H* → H2*", "times": "4", "values": "as above"}, {"step": "H2* → H2(g)", "times": "4", "values": "as above"}]}, "by_thermodynamics": {"about": "Each reactant's most favourable overall reaction by itself or with the film, whatever its rate, among the calculated solids and this network's gases, by rev-vdW-DF2's free energy at 300 °C.", "Zr(CH3)2Cp2": {"reaction": "44/13 ZrAl3(s) + Zr(CH3)2Cp2(g) → 33/13 Al4C3(s) + 57/13 ZrC(s) + 8 H2(g)", "electronic energy, and free energy at 200, 300 and 400 °C with each gas at 1 bar, in eV": {"rev-vdW-DF2": [-3.85, -8.98, -9.66, -10.37], "r²SCAN+rVV10": [-4.11, -9.24, -9.92, -10.63], "optB88-vdW": [-5.34, -10.47, -11.15, -11.86], "RPBE": [0.51, -4.62, -5.3, -6.01]}, "agreement": "The functionals agree on the sign at 300 °C, where they differ by up to 5.85 eV, or 65% of its mean size."}, "AlCl3": {"reaction": "AlCl3(g) → 1/2 [AlCl3]2(g)", "electronic energy, and free energy at 200, 300 and 400 °C with each gas at 1 bar, in eV": {"rev-vdW-DF2": [-0.63, -0.22, -0.14, -0.06], "r²SCAN+rVV10": [-0.72, -0.3, -0.23, -0.15], "optB88-vdW": [-0.65, -0.24, -0.16, -0.08], "RPBE": [-0.46, -0.05, 0.03, 0.11]}, "agreement": "The functionals disagree on the sign at 300 °C, where they differ by up to 0.26 eV, or 186% of its mean size."}, "H2": "none"}, "decomposition_in_the_gas": {"method": "Single points in Gaussian bases in our DFT code, on PBE0-D3(BJ) structures, for the single steps that a search with the learned potential OrbMol-v2 found likeliest. Saddles have transition-state theory's rates, and bonds that break without one a ceiling, from rejoining at every collision. The rates are for 10 Pa of the vapour in 100 Pa of N2, and are forward ones alone, so less is lost where the products rejoin. Surfaces, chains and routes of several steps aren't counted, and can be far faster. Against 5 measured rates of silanes' and aluminium alkyls' eliminations at high pressure, the rates were off by a mean factor of 18.1 in ωB97M-V, 19.8 in PBE0-D3(BJ) and 86.0 in r²SCAN-D4. As free-energy barriers, in ωB97M-V, 8 differences between them of over 0.2 eV (0.68 on average) were 29% off, and 100% had the right sign. So ωB97M-V missed our pass mark (tenfold, with differences under 50% off and 85% right in sign). No transition metal's rate was checked, nor the slowing at low pressure. These rates aren't in the simulation.", "Zr(CH3)2Cp2": {"fastest_at_400_°C": "Zr(CH3)2Cp2 → Zr(CH2)Cp2 + CH4", "doubts": ["Some of these results are doubtful; see the notes after them."], "log10 of the calculated channels' forward rate per second at 200, 300 and 400 °C": {"ωB97M-V": [-6.9, -3.5, -1.0], "PBE0-D3(BJ)": [-4.8, -1.8, 0.4], "r²SCAN-D4": [-4.4, -1.5, 0.7], "ωB97M(2)": [-5.5, -2.4, -0.2]}, "notes_on_the_results": {"doubts": ["The total lacks Zr(CH3)2Cp2 → ZrCp2 + C2H6, which has no rate but may be faster."]}}, "AlCl3": {"fastest_at_400_°C": "AlCl3 → AlCl2 + Cl", "log10 of a ceiling on the calculated channels' forward rate per second at 200, 300 and 400 °C": {"ωB97M-V": [-40.4, -30.4, -24.0], "PBE0-D3(BJ)": [-38.6, -28.8, -22.6], "r²SCAN-D4": [-38.8, -29.1, -22.9], "ωB97M(2)": [-39.3, -29.6, -23.4], "CCSD(T)": [-39.3, -29.6, -23.4]}, "notes_on_the_results": {"doubts": ["The splitting of Al2Cl6 isn't counted as decomposition. In ωB97M-V, 0.134% of the formula units in 10 Pa are single AlCl3 at 100 °C, and 99.8% at 400 °C. The total lacks their reactions with each other, and the oligomers' own channels."]}}, "H2": {"fastest_at_400_°C": "H2 → 2 H", "log10 of a ceiling on the calculated channels' forward rate per second at 200, 300 and 400 °C": {"ωB97M-V": [-39.8, -31.6, -25.8], "PBE0-D3(BJ)": [-38.0, -30.1, -24.5], "r²SCAN-D4": [-39.4, -31.3, -25.6], "ωB97M(2)": [-39.8, -31.6, -25.8], "CCSD(T)": [-40.2, -31.9, -26.1]}}}}, "simulated_growth": {"about": "Simulated every 25 °C. Growth is the metal's atoms a nm² in the last cycle, and counts from 0.15. It's unlimited, as in chemical vapour deposition, if it's over 30 or if a dose of the precursor by itself still deposits over a quarter as much after 200 to 1,900 s of it, on the shared steps, which lack any traps or routes that this cycle's add. That deposit may then still be changing, by tenfold or more. What one reactant deposits otherwise is named at about that share, and etching is a net loss of the metal. Such rates assume an endless supply of gas. Self-limited growth needn't be saturated, since the cycle may clear the residues that stop a reactant by itself. A window is where growth is self-limited, the metal's share of the deposit is within 9 at.% of the film's, the precursor doesn't go on depositing with its residues, and no foreign solid is named. One is named only if it's favoured at the end of every dose (in unlimited growth, of the precursor's), among the elements and the incomplete set of compounds, nearly all binary, that were calculated. The face also has to hold over one atom a nm² of each of its foreign elements, even if only in whole ligands, so a solid may be favoured within a window too. Of several, the one that gains most for each of its atoms is named, though another may be more stable. All four functionals put every checked deposition from a halide, a carbonyl or RuO4 too far uphill, by about half of its enthalpy's mean size, so a lack of growth, or etching, may be false even where they agree.", "doubt": "The precursor's carbon has no sink in the model's main runs, so any that stays shuts the face, and limits the growth by assumption. A lack of deposition by the precursor alone, or a window's upper end, is therefore no sign that it's stable. In the other limit, if its carbon can also become graphite with no barrier, which may be too easy, the precursor alone first goes on depositing at 500 °C in rev-vdW-DF2. Only bare C atoms and chains become graphite, so any other fragments can jam the face, and delay that by over 100 K. In rev-vdW-DF2 at 325 to 400 °C a dose converts or removes nearly all of the main solid in the one layer within reach, so with a deeper reach it might go on.", "rev-vdW-DF2": {"outcomes": {"50 to 275 °C": "no growth of ZrAl3, with solid ZrC favoured", "300 °C": "etching, with solid ZrC favoured", "325 to 350 °C": "etching, with solid ZrC favoured; a dose converts or removes nearly all of the main solid within reach, so the amounts may depend on that assumed depth", "375 to 475 °C": "etching, with solid C favoured; a dose converts or removes nearly all of the main solid within reach, so the amounts may depend on that assumed depth", "500 to 525 °C": "etching, with solid ZrC favoured; a dose converts or removes nearly all of the main solid within reach, so the amounts may depend on that assumed depth", "550 to 650 °C": "etching; a dose converts or removes nearly all of the main solid within reach, so the amounts may depend on that assumed depth"}, "°C": [100, 150, 200, 250, 300, 350, 400], "Zr in a cycle": [0, 0, 0, -0.024, -0.34, -3.7, -3.8], "Al in a cycle": [-0.0076, -0.0062, -0.017, -0.07, -1.0, -11, -11], "Zr from the precursor alone, with no sink for its carbon": [0, 0, 0, 0, 0, 0, 0], "Zr from the precursor alone, if its residues can form solids, and its carbon graphite, with no barrier": [0, 0, 0, 0, 0, 0, 0], "where_the_film_loses_almost_only_Al,_which_can't_last": "100 to 200 °C", "C left in broken ligands by its first dose": [1.0, 3.5, 5.2, 5.2, 5.5, 6.9, 8.2], "at_275_°C_where_the_cycles_give_no_growth": {"left_on_each_nm2": {"Cl*": 2.6, "Zr(Cp)*": 1.3, "cyclo[CCCHCHCH]*": 0.71}}}, "r²SCAN+rVV10": {"outcomes": {"50 to 75 °C": "no growth of ZrAl3", "100 to 400 °C": "no growth of ZrAl3, with solid ZrC favoured", "425 to 475 °C": "etching, with solid ZrC favoured", "500 °C": "etching, with solid C favoured; a dose converts or removes nearly all of the main solid within reach, so the amounts may depend on that assumed depth", "525 to 575 °C": "etching, with solid ZrC favoured; a dose converts or removes nearly all of the main solid within reach, so the amounts may depend on that assumed depth", "600 to 650 °C": "etching; a dose converts or removes nearly all of the main solid within reach, so the amounts may depend on that assumed depth"}, "°C": [100, 150, 200, 250, 300, 350, 400], "Zr in a cycle": [0, 0, 0, 0, -0.009, -0.047, -0.15], "Al in a cycle": [0, -0.007, -0.011, -0.019, -0.027, -0.14, -0.44], "Zr from the precursor alone, with no sink for its carbon": [0, 0, 0, 0, 0, 0, 0], "Zr from the precursor alone, if its residues can form solids, and its carbon graphite, with no barrier": [0, 0, 0, 0, 0, 0, 0], "still_changing_in_the_last_cycle": "250 to 325 °C", "where_the_film_loses_almost_only_Al,_which_can't_last": "50 and 150 to 225 °C", "C left in broken ligands by its first dose": [0.16, 4.3, 5.9, 6.2, 6.3, 6.7, 7.4], "at_400_°C_where_the_cycles_give_no_growth": {"left_on_each_nm2": {"Cl*": 1.7, "Zr(Cp)*": 1.7, "Zr(cyclo[CCHCHCHCH])*": 0.83, "Al*": 0.085}}}, "optB88-vdW": {"outcomes": {"50 to 250 °C": "no growth of ZrAl3, with solid ZrC favoured", "275 °C": "etching, with solid ZrC favoured", "300 to 325 °C": "etching, with solid ZrC favoured; a dose converts or removes nearly all of the main solid within reach, so the amounts may depend on that assumed depth", "350 to 550 °C": "etching, with solid C favoured; a dose converts or removes nearly all of the main solid within reach, so the amounts may depend on that assumed depth", "575 to 650 °C": "etching; a dose converts or removes nearly all of the main solid within reach, so the amounts may depend on that assumed depth"}, "°C": [100, 150, 200, 250, 300, 350, 400], "Zr in a cycle": [0, -0.011, -0.014, -0.1, -1.2, -3.8, -3.8], "Al in a cycle": [-0.014, -0.033, -0.043, -0.3, -3.6, -11, -11], "Zr from the precursor alone, with no sink for its carbon": [0, 0, 0, 0, 0, 0, 0], "Zr from the precursor alone, if its residues can form solids, and its carbon graphite, with no barrier": [0, 0, 0, 0, 0, 0, 0], "still_changing_in_the_last_cycle": "100 and 150 °C", "where_the_film_loses_almost_only_Al,_which_can't_last": "75, 125 and 175 °C", "C left in broken ligands by its first dose": [0.1, 2.2, 5.0, 6.0, 6.3, 6.7, 8.0], "at_250_°C_where_the_cycles_give_no_growth": {"left_on_each_nm2": {"Cl*": 2.5, "Zr(Cp)*": 1.3, "cyclo[CCCHCHCH]*": 0.78, "CH2*": 0.24}}}, "RPBE": {"outcomes": {"50 to 225 °C": "no growth of ZrAl3", "250 to 275 °C": "etching", "300 to 650 °C": "etching; a dose converts or removes nearly all of the main solid within reach, so the amounts may depend on that assumed depth"}, "°C": [100, 150, 200, 250, 300, 350, 400], "Zr in a cycle": [0, 0, -0.0084, -0.3, -3.8, -3.8, -3.8], "Al in a cycle": [0, -0.0071, -0.029, -0.9, -11, -11, -11], "Zr from the precursor alone, with no sink for its carbon": [0, 0, 0, 0, 0, 0, 0], "Zr from the precursor alone, if its residues can form solids, and its carbon graphite, with no barrier": [0, 0, 0, 0, 0, 0, 0], "still_changing_in_the_last_cycle": "200 °C", "where_the_film_loses_almost_only_Al,_which_can't_last": "125 to 175 °C", "C left in broken ligands by its first dose": [0, 0, 0, 0, 0, 0, 0], "at_225_°C_where_the_cycles_give_no_growth": {"left_on_each_nm2": {"Cl*": 1.2}}}, "rev-vdW-DF2, if every adsorbate crowds every other": {"50 °C": "no growth of ZrAl3, with solid ZrCl2 favoured", "75 to 275 °C": "no growth of ZrAl3, with solid ZrC favoured", "300 to 325 °C": "etching, with solid ZrC favoured", "350 to 400 °C": "etching, with solid ZrC favoured; a dose converts or removes nearly all of the main solid within reach, so the amounts may depend on that assumed depth", "425 to 475 °C": "etching, with solid C favoured; a dose converts or removes nearly all of the main solid within reach, so the amounts may depend on that assumed depth", "500 °C": "etching, with solid ZrC favoured; a dose converts or removes nearly all of the main solid within reach, so the amounts may depend on that assumed depth", "525 to 650 °C": "etching; a dose converts or removes nearly all of the main solid within reach, so the amounts may depend on that assumed depth"}, "rev-vdW-DF2, if a metal atom can join or leave the film with one halogen, as at a kink": {"50 to 225 °C": "no growth of ZrAl3, with solid ZrC favoured", "250 to 275 °C": "etching, with solid ZrC favoured", "300 to 525 °C": "etching, with solid C favoured; a dose converts or removes nearly all of the main solid within reach, so the amounts may depend on that assumed depth", "550 to 650 °C": "etching; a dose converts or removes nearly all of the main solid within reach, so the amounts may depend on that assumed depth"}}, "one_simulated_cycle": {"about": "Cycle 100 of rev-vdW-DF2's simulation at 400 °C, on each nm². Only the largest amounts are given.", "doses": [{"dose": "Zr(CH3)2Cp2", "gases_given_off_less_taken_up": {"AlCl3(g)": 0.96, "AlCl(g)": 0.43, "ZrCl4(g)": 0.21, "H2(g)": 0.16, "Zr(CH3)2Cp2(g)": -0.011}, "left_after_its_purge": {"Zr(cyclo[CCHCHCHCH])*": 1.5, "Cl*": 1.2, "Zr(Cp)*": 0.52, "C*": 0.4, "C2*": 0.093, "Al*": 0.077}, "change_in_solids": {"ZrAl3(s)": -1.0, "ZrAl2(s)": 0.72, "Zr2Al3(s)": 0.043}}, {"dose": "AlCl3", "gases_given_off_less_taken_up": {"AlCl(g)": 24, "AlCl3(g)": -14, "ZrCl4(g)": 3.5, "AlHCl2(g)": 0.51, "[AlCl3]2(g)": -0.16}, "left_after_its_purge": {"Cl*": 6.4, "Zr(cyclo[CCHCHCHCH])*": 2.0, "C*": 0.42, "C2*": 0.1}, "change_in_solids": {"ZrAl3(s)": -2.7, "ZrAl2(s)": -0.72, "Zr2Al3(s)": -0.043}}, {"dose": "H2", "gases_given_off_less_taken_up": {"HCl(g)": 0.97, "H2(g)": -0.9, "C2H2(g)": 0.041, "C2H4(g)": 0.014}, "left_after_its_purge": {"Cl*": 5.4, "Zr(cyclo[CCHCHCHCH])*": 1.3, "Zr(Cp)*": 0.7, "C*": 0.35, "C2*": 0.071}, "change_in_solids": {}}], "atoms_still_piling_up_in_each_cycle": {"H": 0.0075}}, "simulated_window_up_to_400_°C": {"rev-vdW-DF2": "none", "r²SCAN+rVV10": "none", "optB88-vdW": "none", "RPBE": "none", "agreement": "No functional has one.", "rev-vdW-DF2, if every adsorbate crowds every other": "none", "rev-vdW-DF2, if a metal atom can join or leave the film with one halogen, as at a kink": "none"}}